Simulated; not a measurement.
{"formula": "CoCuGa2", "space_group": "P4/mmm", "property": "magnetic ground state among collinear orders", "method": {"name": "r²SCAN", "program": "dft", "known_error": "On metals of V to Ni other than oxides and halides in our tests, it told rightly whether a magnet has a net moment or is an antiferromagnet in 82 of 96, made strong magnets' net moments 14% too large on average, and gave moments to 13 of 22 that have no magnetic order. Its competing phases and elements may have used any of our builds. Put on one zero, their energies agreed within 0.13 meV per atom in nine of ten, but about one magnetic run in fifty ended in another state."}, "notes": ["The moments are spins alone, and a site's is that within a sphere whose radius is about 0.4 of its atom's shortest bond.", "r²SCAN puts the magnetic metals Cr, Fe and Co too low in energy beside many of their compounds, so one that has been made can seem unstable, most of all where that element is among its competing phases.", "Plain r²SCAN's moments in the antiferromagnetic metals that we tested were about right where the measured ones are large, but 1 to 2 μB too high where those are about 2 μB or less. Plain r²SCAN also gives moments, small or large, to many metals that have no magnetic order."], "caution": "Some of these results are doubtful; see the notes after them.", "structure": {"cell": {"a": 2.962, "c": 5.676}, "sites": [["Co", "1a", 0, 0, 0], ["Cu", "1b", 0, 0, 0.5], ["Ga", "2h", 0.5, 0.5, 0.2366]], "relaxed_in": "r²SCAN", "starting_structure": "a calculated one from the Alexandria database"}, "values": {"magnetic_order": "antiferromagnetic", "kind_of_order_is_decided_in_this_method": true, "net_moment_μB_per_formula_unit": 0.0, "site_moments_μB": {"Co": [0.99, -0.99]}, "list_of_orders": [{"order": "the ground state's order (spins opposed in none of the Co–Co pairs at 2.97 Å, none at 4.19 Å and all at 5.66 Å)", "energy_meV_per_magnetic_atom": -13.1}, {"order": "spins opposed in none of the Co–Co pairs at 2.97 Å, none at 4.19 Å and half at 5.66 Å", "energy_meV_per_magnetic_atom": -4.5}, {"order": "parallel spins", "energy_meV_per_magnetic_atom": 0}, {"order": "spins opposed in half of the Co–Co pairs at 2.97 Å, all at 4.19 Å and all at 5.66 Å", "energy_meV_per_magnetic_atom": 70}, {"order": "spins opposed in all of the Co–Co pairs at 2.97 Å, none at 4.19 Å and all at 5.66 Å (0.2 μB on Co)", "energy_meV_per_magnetic_atom": 161}]}, "ground_state": {"method": "r²SCAN", "program": "dft", "energy_above_hull_meV_per_atom": 78}, "notes_on_the_results": {"notes": ["By their coarse meshes of k-points, the list's energies can be several meV off.", "Spins are parallel out to 4.19 Å, and opposed in all of the Co–Co pairs at 5.68 Å and in none at 5.92 Å. The spins form alternating (001) layers, 5.7 Å apart.", "This is the lowest state found from nine collinear starts. The list's distances and energies, per Co, are from rougher runs with fewer k-points, on the structure relaxed from parallel spins. With the two compared states relaxed and with the full k-points, this state lies 12.5 meV per Co below parallel spins. The list leaves out further states, from +85 up."]}}